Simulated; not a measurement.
{"material": "amorphous SiO₂/largely crystalline HfO₂ with an oxide layer of 75% Zr and 25% Pr", "family": "dipole layers between amorphous silica and largely crystalline hafnia", "design": {"dopant": "Pr", "codopant": "Zr", "share": 75}, "added_cations_1e14_per_cm2": {"Pr": 1.81, "Zr": 5.44}, "method": "Learned potentials made this structure. NEP89 quenched the two films, and PET-MAD relaxed them, and then, with every mass set to 25 u, melted the middle of the stack at 5000 K, held it at 3200 K for 4.5 ps, cooled it to 1400 K in 9 ps and then to 100 K, and relaxed it. r²SCAN in our DFT code at 500 eV (PAW, Γ point, dipole correction) then relaxed it for up to 12 steps, towards 0.12 eV/Å. Atoms tagged 0 stayed where the potentials put them, and those tagged 2 moved as one body. The undoped stacks' and crystalline oxides' values were calculated beforehand in our DFT code, with the same PAW files. A threshold shift is the vacuum step of a blank, which is the same stack with a layer of HfO₂, less this stack's. The learned potential is poor for open 4f shells, so it melted La in place of Pr, and only the DFT relaxation tells the two apart. There Pr is trivalent, with its 4f electrons held in the core, so their levels are left out of the gap.", "check_against_measurements": "This method missed its check: for six elements, differences between mean shifts were 0.32 V off, where 0.25 was allowed and predicting no change gives 0.44. That supports a large change's direction, and not its size. The other quantities are unchecked. No measured shift was compared for Pr. No measured shift was compared for Zr.", "limits": "There is no silicon channel, gate metal or fixed charge, and the layer was put at the interface by hand. The potentials have no explicit long-range electrostatics. PET-MAD's energies favour large dipoles more than r²SCAN's do, so it probably exaggerates differences between layers. The slab's free faces can set its gap. The melt's height is fixed by an assumed volume for each oxide, which the added thickness mostly repeats.", "note": "This is one small glass. Its step scatters from glass to glass by 0.6 to 1.2 V, depending on the layer, so only the mean of many is a prediction. A state's shares are as our DFT code divides it among the atoms, and another division would give other shares.", "caution": "Some of these results are doubtful; see the notes after them.", "zero_of_the_shifts": "The blank only adds HfO₂ to HfO₂, which should shift nothing, yet its vacuum step lies 0.26 ± 0.05 V from that of the stack with no layer, for an unknown cause. So the zero of these shifts is unsure by about that much, and those from the blank were mostly more negative than the measured ones.", "threshold_shift_of_all_cells_V": {"mean": -0.261, "standard_error": 0.068, "cells": 128, "mean_from_the_stack_with_no_layer": 0.004}, "r2SCAN": {"vacuum_step_hafnia_less_silica_eV": -0.691, "slab_gap_eV": 4.134, "highest_filled_state_shares": {"O": 0.95, "Si": 0.0, "Hf": 0.05, "Pr": 0.0, "Zr": 0.0}, "lowest_empty_state_shares": {"O": 0.36, "Si": 0.01, "Hf": 0.04, "Pr": 0.02, "Zr": 0.56}, "threshold_shift_V": -0.48, "largest_force_left_eV_per_angstrom": 0.067, "dopants": {"Pr": {"effective_coordination_number": 5.42, "oxygen_bond_angstrom": 2.422, "share_of_its_oxygens_on_Si": 0.31, "share_of_its_oxygens_on_Hf": 0.54}, "Zr": {"effective_coordination_number": 4.79, "oxygen_bond_angstrom": 2.062, "share_of_its_oxygens_on_Si": 0.35, "share_of_its_oxygens_on_Hf": 0.43}}, "Si_O_Si_bridges": 44, "oxygens_on_one_Si": 8, "O_O_bonds": 0}, "structure_from_the_learned_potentials": {"cell_angstrom": [10.5, 10.5, 29.0], "elements": "O O O O O Si Si O O O O O O O Si O O Si O O O Si Si Si Si O O Si O O O Si O Si O O O O O O O Si O O O Si O Si O O Si Si O O Si O Si O O Si Si O O O Si O Si O O Si O Si Hf Hf Hf Hf Hf O O O O Hf O O Hf O Hf Hf Hf O O O O Hf O Hf O O O O O O O O O O O O O O O Hf Hf O Hf O Hf O O O Hf O Hf O O O O Hf O Hf O Hf Hf Hf O O O O O O O O O Hf Pr O O O Pr O Zr O Zr Zr Zr O O O Zr O O O O O O O Zr", "tags": "11101111001111100001111010001011000001101101100001000001001011000110000121212121212221212211122211122221221121121221221211112211111121221221221111111111111111111111111", "positions_angstrom": [[8.494, 1.901, 12.132], [2.296, 7.994, 10.753], [2.1, 4.826, 10.179], [6.349, 4.383, 5.847], [7.007, 8.977, 9.393], [3.208, 7.844, 12.125], [1.842, 3.693, 11.294], [4.726, 7.884, 11.452], [3.03, 7.819, 6.199], [0.044, 4.913, 8.578], [0.015, 0.324, 10.007], [1.271, 0.786, 12.406], [7.86, 9.962, 11.83], [5.596, 5.547, 11.854], [8.097, 0.534, 13.021], [4.617, 9.996, 6.368], [5.6, 1.878, 5.853], [1.66, 4.864, 8.634], [2.139, 3.711, 7.602], [3.05, 9.13, 13.115], [7.37, 7.485, 11.519], [6.563, 4.606, 12.713], [2.483, 9.008, 9.512], [7.954, 4.515, 6.111], [5.921, 6.896, 11.032], [3.749, 8.804, 8.548], [10.024, 2.492, 7.533], [2.183, 3.877, 5.981], [6.904, 2.67, 9.923], [4.959, 3.397, 7.927], [4.068, 1.244, 12.718], [1.359, 0.823, 10.771], [3.728, 3.622, 5.551], [8.817, 10.15, 6.247], [9.662, 0.844, 5.516], [1.021, 2.878, 5.385], [1.15, 9.013, 8.546], [6.76, 4.95, 14.256], [6.165, 6.572, 9.441], [2.187, 6.271, 8.039], [0.709, 3.802, 12.44], [8.105, 2.984, 10.961], [5.723, 0.973, 8.326], [9.414, 8.556, 10.076], [2.608, 10.486, 10.179], [6.803, 7.678, 8.398], [1.872, 5.429, 5.572], [10.202, 9.527, 9.03], [5.679, 7.827, 7.229], [5.748, 3.13, 12.739], [5.149, 3.364, 6.299], [10.038, 2.383, 5.905], [9.385, 9.998, 7.749], [8.171, 4.303, 7.727], [5.798, 0.552, 6.744], [4.487, 2.404, 10.335], [9.48, 3.697, 8.475], [8.848, 3.365, 5.365], [1.612, 2.372, 10.4], [4.233, 8.568, 7.034], [7.945, 8.787, 10.736], [9.352, 3.17, 9.983], [7.244, 10.468, 6.364], [8.555, 5.945, 5.595], [9.135, 7.288, 6.314], [3.218, 3.667, 12.203], [5.525, 2.383, 9.1], [8.223, 7.359, 7.673], [0.26, 7.228, 6.492], [1.817, 6.752, 6.527], [8.934, 8.699, 5.513], [4.388, 2.564, 11.934], [0.899, 1.257, 23.199], [4.7, 4.656, 19.347], [3.493, 3.008, 22.114], [10.342, 8.18, 19.366], [8.742, 6.508, 22.09], [0.892, 3.093, 19.259], [2.377, 4.756, 21.818], [3.034, 4.617, 18.099], [7.622, 4.758, 21.806], [2.103, 10.093, 17.62], [4.864, 3.012, 23.587], [7.306, 10.002, 23.624], [6.158, 1.256, 23.21], [0.753, 1.214, 17.548], [3.494, 6.509, 22.111], [7.4, 2.878, 18.361], [8.74, 10.007, 22.09], [2.051, 3.005, 23.635], [8.954, 6.482, 19.952], [5.305, 6.292, 17.837], [6.761, 4.756, 19.293], [6.159, 4.757, 23.207], [10.108, 3.007, 23.566], [0.903, 4.755, 23.201], [3.251, 1.295, 17.852], [0.948, 9.95, 19.365], [4.563, 0.878, 15.298], [4.904, 1.264, 21.628], [4.904, 8.258, 21.627], [7.307, 6.508, 23.622], [2.049, 6.508, 23.627], [3.901, 10.037, 19.981], [7.623, 8.257, 21.803], [10.151, 1.261, 21.609], [3.728, 3.0, 20.091], [7.83, 9.723, 16.221], [10.151, 8.261, 21.611], [3.228, 6.386, 15.971], [3.414, 8.446, 17.934], [6.16, 8.255, 23.206], [7.474, 6.43, 18.392], [7.307, 3.009, 23.624], [0.903, 8.258, 23.198], [3.751, 6.568, 19.878], [3.492, 10.011, 22.11], [4.863, 10.011, 23.582], [6.728, 8.181, 19.204], [2.048, 10.008, 23.631], [7.601, 9.969, 18.283], [7.475, 6.15, 16.405], [4.66, 1.366, 19.351], [8.937, 8.188, 17.93], [10.11, 6.509, 23.565], [4.863, 6.509, 23.587], [5.356, 3.019, 18.233], [4.768, 8.317, 19.408], [0.971, 8.139, 17.504], [2.516, 6.636, 17.818], [0.793, 4.296, 16.515], [10.196, 4.729, 19.531], [8.74, 3.008, 22.091], [10.199, 1.208, 19.351], [2.375, 1.26, 21.816], [10.151, 4.756, 21.613], [8.966, 9.963, 19.925], [2.378, 8.261, 21.817], [4.901, 4.762, 21.628], [5.538, 7.938, 15.115], [10.107, 10.013, 23.564], [7.622, 1.257, 21.812], [9.407, 3.432, 14.589], [1.878, 2.957, 17.523], [2.17, 4.988, 14.396], [8.911, 2.976, 19.956], [7.875, 4.341, 11.811], [6.828, 0.72, 14.017], [9.985, 8.694, 15.712], [2.826, 6.506, 12.916], [2.775, 0.37, 14.018], [8.945, 4.676, 17.92], [9.205, 4.926, 15.832], [5.941, 9.798, 15.595], [0.046, 2.17, 13.628], [1.782, 9.953, 15.645], [1.708, 2.164, 14.691], [10.158, 6.485, 15.131], [5.729, 2.598, 14.986], [5.624, 9.92, 17.607], [9.457, 0.33, 13.886], [0.932, 6.318, 19.234], [6.644, 1.128, 19.276], [7.121, 2.926, 16.318], [4.461, 4.11, 15.239], [8.726, 1.229, 17.989], [5.389, 6.061, 15.767]]}, "structure_after_r2SCAN": {"cell_angstrom": [10.5, 10.5, 29.0], "elements": "O O O O O Si Si O O O O O O O Si O O Si O O O Si Si Si Si O O Si O O O Si O Si O O O O O O O Si O O O Si O Si O O Si Si O O Si O Si O O Si Si O O O Si O Si O O Si O Si Hf Hf Hf Hf Hf O O O O Hf O O Hf O Hf Hf Hf O O O O Hf O Hf O O O O O O O O O O O O O O O Hf Hf O Hf O Hf O O O Hf O Hf O O O O Hf O Hf O Hf Hf Hf O O O O O O O O O Hf Pr O O O Pr O Zr O Zr Zr Zr O O O Zr O O O O O O O Zr", "tags": "11101111001111100001111010001011000001101101100001000001001011000110000121212121212221212211122211122221221121121221221211112211111121221221221111111111111111111111111", "positions_angstrom": [[8.423, 1.771, 12.036], [2.312, 7.924, 10.694], [2.06, 4.799, 10.179], [6.349, 4.383, 5.847], [7.008, 8.94, 9.416], [3.255, 7.734, 12.032], [1.795, 3.636, 11.255], [4.773, 7.777, 11.377], [3.03, 7.819, 6.199], [0.044, 4.913, 8.578], [-0.019, 0.299, 10.027], [1.23, 0.736, 12.396], [7.917, 9.781, 11.838], [5.59, 5.375, 11.649], [8.025, 0.436, 12.951], [4.617, 9.996, 6.368], [5.6, 1.878, 5.853], [1.66, 4.864, 8.634], [2.139, 3.711, 7.602], [3.15, 9.06, 12.982], [7.405, 7.326, 11.441], [6.564, 4.523, 12.592], [2.479, 8.984, 9.501], [7.954, 4.515, 6.111], [5.941, 6.773, 10.942], [3.749, 8.804, 8.548], [10.024, 2.492, 7.533], [2.183, 3.877, 5.981], [6.878, 2.688, 9.89], [4.959, 3.397, 7.927], [4.021, 1.345, 12.855], [1.337, 0.785, 10.765], [3.728, 3.622, 5.551], [8.817, 10.15, 6.247], [9.662, 0.844, 5.516], [1.021, 2.878, 5.385], [1.15, 9.013, 8.546], [6.746, 4.996, 14.077], [6.183, 6.507, 9.352], [2.187, 6.271, 8.039], [0.669, 3.67, 12.41], [8.098, 2.916, 10.918], [5.723, 0.973, 8.326], [9.444, 8.484, 10.032], [2.589, 10.443, 10.206], [6.803, 7.678, 8.398], [1.872, 5.429, 5.572], [10.202, 9.527, 9.03], [5.679, 7.827, 7.229], [5.774, 3.045, 12.615], [5.149, 3.364, 6.299], [10.038, 2.383, 5.905], [9.385, 9.998, 7.749], [8.171, 4.303, 7.727], [5.798, 0.552, 6.744], [4.451, 2.306, 10.315], [9.48, 3.697, 8.475], [8.848, 3.365, 5.365], [1.608, 2.319, 10.354], [4.233, 8.568, 7.034], [7.982, 8.657, 10.713], [9.355, 3.102, 9.954], [7.244, 10.468, 6.364], [8.555, 5.945, 5.595], [9.135, 7.288, 6.314], [3.182, 3.649, 12.135], [5.502, 2.374, 9.092], [8.223, 7.359, 7.673], [0.26, 7.228, 6.492], [1.817, 6.752, 6.527], [8.934, 8.699, 5.513], [4.353, 2.55, 11.899], [0.705, 0.94, 22.849], [4.511, 4.332, 19.007], [3.299, 2.69, 21.764], [10.152, 7.888, 19.068], [8.548, 6.19, 21.741], [0.673, 2.792, 18.844], [2.183, 4.439, 21.468], [2.876, 4.26, 17.716], [7.428, 4.441, 21.456], [1.974, 9.776, 17.467], [4.67, 2.694, 23.237], [7.112, 9.684, 23.274], [5.964, 0.938, 22.86], [0.561, 0.868, 17.234], [3.3, 6.192, 21.761], [7.21, 2.563, 18.006], [8.546, 9.69, 21.74], [1.857, 2.688, 23.285], [8.771, 6.181, 19.63], [5.178, 6.061, 17.594], [6.564, 4.416, 18.962], [5.965, 4.44, 22.857], [9.914, 2.69, 23.216], [0.709, 4.437, 22.851], [3.041, 1.037, 17.551], [0.77, 9.667, 19.121], [4.379, 0.52, 15.192], [4.71, 0.946, 21.279], [4.71, 7.94, 21.277], [7.113, 6.19, 23.272], [1.855, 6.19, 23.278], [3.669, 9.719, 19.583], [7.429, 7.939, 21.453], [9.957, 0.943, 21.259], [3.53, 2.698, 19.755], [7.658, 9.439, 15.9], [9.957, 7.944, 21.261], [3.151, 6.166, 15.751], [3.211, 8.097, 17.612], [5.966, 7.937, 22.856], [7.288, 6.138, 18.147], [7.113, 2.691, 23.274], [0.709, 7.941, 22.848], [3.526, 6.238, 19.521], [3.298, 9.693, 21.76], [4.669, 9.693, 23.232], [6.574, 7.891, 18.956], [1.854, 9.69, 23.281], [7.423, 9.644, 17.971], [7.354, 6.018, 16.176], [4.461, 1.073, 19.036], [8.772, 7.932, 17.62], [9.916, 6.191, 23.215], [4.669, 6.192, 23.237], [5.165, 2.695, 17.897], [4.602, 7.983, 19.04], [0.794, 7.876, 17.252], [2.292, 6.288, 17.554], [0.644, 4.302, 16.28], [10.015, 4.407, 19.179], [8.546, 2.691, 21.741], [10.003, 0.929, 19.014], [2.181, 0.942, 21.466], [9.957, 4.438, 21.263], [8.777, 9.664, 19.595], [2.184, 7.944, 21.468], [4.707, 4.445, 21.278], [5.381, 7.641, 14.73], [9.913, 9.696, 23.214], [7.428, 0.939, 21.462], [9.228, 3.308, 14.396], [1.654, 2.64, 17.065], [2.12, 4.849, 14.237], [8.713, 2.665, 19.609], [7.926, 4.27, 11.772], [6.667, 0.542, 13.814], [9.872, 8.558, 15.478], [2.835, 6.418, 12.798], [2.68, 0.165, 13.975], [8.742, 4.392, 17.588], [9.069, 4.886, 15.555], [5.784, 9.453, 15.3], [-0.036, 2.062, 13.647], [1.633, 9.704, 15.42], [1.595, 2.09, 14.835], [10.034, 6.391, 14.788], [5.462, 2.241, 14.745], [5.446, 9.46, 17.292], [9.362, 0.277, 13.865], [0.729, 6.013, 18.957], [6.433, 0.791, 18.898], [6.903, 2.604, 15.98], [4.368, 3.92, 14.899], [8.539, 0.921, 17.646], [5.28, 5.828, 15.506]]}, "notes_on_the_results": {"known_limit": "Where our DFT code holds a lanthanide's 4f shell in the core, it uses pslibrary's PAW files with an added f projector. That projector was set by agreement with VASP, so a repeat in VASP isn't wholly independent. "}, "run_times": ["melt and quench of 2 cells with the learned potential PET-MAD, 64 runs (167 atoms): 2,138 to 7,939 s each on 4 vCPUs (AMD EPYC, Intel Xeon).", "r²SCAN relaxation in our DFT code, 128 runs (167 atoms): 136 to 1,283 s each on 16 vCPUs (AMD EPYC, Intel Xeon).", "HSE06 single point in our DFT code, 4 runs (167 atoms): 531 to 1,352 s each on 16 vCPUs (AMD EPYC, Intel Xeon)."]}